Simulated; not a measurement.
{"formula": "Mg2HfZr3N6", "space_group": "C2/m", "property": "orbital make-up of the electronic states", "method": {"name": "r²SCAN, with Löwdin's projections of the states", "program": "our DFT code", "known_error": "In our tests on 61 crystals, our DFT code and VASP agreed within 0.05 eV on a centre and 1 point on a share nine times in ten, but another choice of orbitals often changes a share by 10 to 60% of itself, and typically moves a centre by 0.1 eV, or by 0.3 for an early metal's d and 0.7 for a metal's p."}, "notes": ["Our DFT code projects the states on free atoms' orbitals, made orthogonal by Löwdin's method, and our own script averages over energy, so counts and shares are approximate.", "A shell's centre is the mean energy of the middle 80% of its filled states, over all its element's atoms, and its marks are the means around their 10% and 90% points. Its count includes its share of the bonds, so a formally empty shell has one too.", "What a shell has below the lowest energy that is counted, as in the 2s bands of N, O and F, is left out, so its count can be short.", "Energies are from the Fermi level, and states are counted down to −12 eV. A shell may have gaps between its marks, so its centre is a mean and needn't be a level. Weight in a distant band can pull a mark far out, and the centre too.", "Densities of states are of both spins, and are converged to about 5%, except beside narrow peaks and in dips. Those at the Fermi level are averaged over about 0.1 eV, so beside a steep edge they take in its tail.", "The rest of the states lies in shells that aren't named, such as most elements' outer s, or in no orbital, as between the atoms. Most metals' empty p shells aren't projected on, so their neighbours' counts and shares take in part of that weight.", "These states are calculated without spin–orbit coupling, which would split Hf 5d."], "values": {"filled_shells": {"Hf 5d": {"electrons_per_atom": 2.2, "centre_eV": -4.79, "lower_mark_eV": -6.8, "upper_mark_eV": -1.1}, "Zr 4d": {"electrons_per_atom": 2.3, "centre_eV": -4.6, "lower_mark_eV": -6.7, "upper_mark_eV": -0.7}, "N 2p": {"electrons_per_atom": 4.4, "centre_eV": -4.67, "lower_mark_eV": -6.5, "upper_mark_eV": -3.1}}, "states_at_the_fermi_level_per_eV_per_atom": 0.23, "mean_states_per_eV_per_atom_in_ranges_from_the_fermi_level": {"−1.5 to 0 eV": 0.11, "−0.3 to 0 eV": 0.19, "0 to 0.3 eV": 0.26, "0 to 1.5 eV": 0.27}, "shares_at_the_fermi_level_percent": {"Zr 4d": 60, "N 2p": 21, "Hf 5d": 15, "the rest": 4}, "states_at_the_fermi_level_per_eV_per_atom_of_its_element": {"Hf 5d": 0.39, "Zr 4d": 0.54, "N 2p": 0.096}}, "structure": {"cell": {"a": 5.532, "b": 9.58, "c": 5.525, "beta": 109.4}, "sites": [["Mg", "4g", 0, 0.3338, 0], ["Hf", "2a", 0, 0, 0], ["Zr", "2d", 0, 0.5, 0.5], ["Zr", "4h", 0, 0.1698, 0.5], ["N", "4i", 0.2453, 0, 0.7492], ["N", "8j", 0.2473, 0.1647, 0.248]], "relaxed_in": "r²SCAN", "starting_structure": "a calculated one from the Alexandria database"}, "ground_state": {"method": "r²SCAN", "program": "our DFT code", "energy_above_hull_meV_per_atom": 46, "magnetic_order": "none"}, "notes_on_the_results": {"notes": ["Within 1.5 eV of the Fermi level the density of states, per eV and atom and averaged over about 0.1 eV, is highest (0.36) at the upper end of that range. Within 1.5 eV of the Fermi level it is lowest (0.032) at the lower end of that range."]}, "run_times": {"this_property": ["Our DFT code, r²SCAN single point with density of states (12 atoms, 448 k-points, 2,548-point k-mesh for the density of states): 38 s on 16 vCPUs (AMD EPYC)."]}}